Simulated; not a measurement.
{"formula": "HgP2", "space_group": "Pna2_1", "property": "dielectric response", "method": {"name": "r²SCAN perturbation theory, at 0 K", "program": "dft", "known_error": "In our tests against measurements, in r²SCAN, electronic permittivities of main-group and closed-shell compounds were typically 4% too high (65 crystals), and static ones under 20 were 4% off (85, mostly measured at room temperature)."}, "notes": ["In our tests on crystals that have gaps under 1.5 eV and no Pb or Bi, the electronic permittivity was up to 40% off.", "The indices and the reflectance, at normal incidence, hold well below the gap and above the vibrations, and the polarisability is by Clausius and Mossotti's relation. A single permittivity is a mean over directions, and the single index and the reflectance follow from the mean electronic permittivity. The principal indices are listed lowest first, and the birefringence is their spread.", "Tensors have x along a and y in the plane of a and b, and a Born tensor is that of the atom at its site's listed position, with a row for each direction of the field. An element's sites are numbered in the structure's order.", "The listed frequencies are harmonic, at Γ and transverse, with each degenerate set given once. Stability away from Γ wasn't calculated.", "The static permittivity is for a cell that keeps its shape, so it leaves out any part from a piezoelectric strain.", "The values leave out spin–orbit coupling.", "The remaining notes are on the crystal's structure and ground state.", "The gap in r²SCAN is typically 20 to 30% too narrow, by our tests."], "caution": "Some of these results are doubtful; see the notes after them.", "structure": {"cell": {"a": 9.863, "b": 5.447, "c": 5.154}, "sites": [["Hg", "4a", 0.1582, 0.1092, 0], ["P", "4a", 0.0082, 0.7289, 0.1547], ["P", "4a", 0.1195, 0.437, 0.3492]], "relaxed_in": "r²SCAN", "starting_structure": "a calculated one from the Open Quantum Materials Database"}, "values": {"static_permittivity": 15.5, "electronic_permittivity": 11.7, "ionic_permittivity": 3.85, "refractive_index": 3.41, "principal_refractive_indices": [3.39, 3.422, 3.429], "birefringence": 0.039, "reflectance_below_the_gap": 0.299, "electronic_polarisability_Å3_per_formula_unit": 12.9, "static_permittivity_tensor": [[16.0, 0, 0], [0, 16.3, 0], [0, 0, 14.2]], "electronic_permittivity_tensor": [[11.7, 0, 0], [0, 11.8, 0], [0, 0, 11.5]], "born_charges_e": [{"site": "Hg", "mean": 2.02, "tensor": [[2.15, 0.06, -0.41], [-0.19, 2.16, -0.12], [-0.21, 0.03, 1.73]]}, {"site": "P1", "mean": -1.26, "tensor": [[-1.1, -0.62, 0.36], [0.17, -1.58, -0.39], [0.49, 0.15, -1.09]]}, {"site": "P2", "mean": -0.76, "tensor": [[-1.05, 0.25, 0.22], [-0.36, -0.59, -0.6], [-0.38, -0.59, -0.64]]}], "infrared_active_frequencies_cm-1": [42, 43, 45, 51, 51, 62, 104, 148, 156, 174, 199, 236, 285, 289, 292, 322, 323, 328, 404, 437, 440, 441, 454, 462], "permittivity_that_each_adds": [0.61, 0.0, 0.47, 0.01, 0.03, 0.0, 0.69, 0.91, 0.27, 0.49, 0.02, 0.18, 0.02, 0.0, 0.04, 0.0, 0.01, 0.04, 0.0, 0.0, 0.0, 0.0, 0.01, 0.03], "other_optical_frequencies_cm-1": [41, 46, 94, 109, 239, 292, 303, 403, 440], "highest_polar_longitudinal_frequency_cm-1": 464}, "ground_state": {"method": "r²SCAN", "program": "dft", "energy_above_hull_meV_per_atom": 0, "magnetic_order": "none"}, "notes_on_the_results": {"notes": ["The k-mesh may be coarse for the vibrations. It wasn't refined further, since a small error in their forces would change the static permittivity by under 4%.", "Of the 3.85 that the ions add to the mean permittivity, 0.91 comes from the vibration at 148 cm⁻¹ (kinetic energy 75% P and 25% Hg), 0.69 from that at 104 cm⁻¹ (80% P and 20% Hg) and 0.61 from that at 42 cm⁻¹ (87% Hg and 13% P). The polar vibrations' mean frequency, weighted by what each adds and taken over inverse squares, is 73 cm⁻¹.", "The lowest optical vibration's kinetic energy is 94% Hg, and the highest one's 100% P."]}, "run_times": {"this_property": ["r²SCAN DFPT Γ-point phonons, permittivity and Born charges with their ground state (12 atoms, 72 k-points, 196-point k-mesh for the density and further k-points of its own for the field's response): 87 s on 16 vCPUs (AMD EPYC)."]}}